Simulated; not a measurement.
{"material": "amorphous Sm₀.₉Sc₀.₁O₁.₅ on 4H-SiC", "family": "amorphous insulators on GaN and silicon carbide", "design": {"channel": "4H-SiC", "host": "Sm", "guest": "Sc", "share": 0.1, "nitrogen": 0}, "what": "one periodic stack of amorphous Sm₀.₉Sc₀.₁O₁.₅ and 4H-SiC(0001), with two interfaces", "formula": "Sc4Sm32C120H24O66Si120", "method": "Quenched from the melt with the learned potential PET-MAD, and partly relaxed in r²SCAN (our DFT code) with the channel's inner planes held. The barriers use this stack's line-up, HSE06 edges for the channel, and dielectric-dependent PBE0 edges for the vibrating glass. The channel is two mirrored halves, whose backs are capped with hydrogen and face each other across a gap.", "check_against_measurements": {"summary": "Barriers for holes were compared with 18 photoemission values from three groups, mostly of simple oxides on GaN. A change of insulator within one group's values was 0.63 eV off, against 1.03 eV for predicting no change, but among the metal oxides alone it was hardly better than predicting no change. Barriers for electrons failed the same check (1.6 eV off, no better than no change), and oxynitrides, the interface's own dipole and the other properties are unchecked.", "properties": {"barrier for holes": {"bar": "missed, with an error in a change of 0.63 eV, where 0.5 was allowed and predicting no change gives 1.03", "least_change_taken_as_resolved": "0.65 eV"}}, "failed": {"barrier for electrons": "an error in a change of 1.63 eV, against a bar of 0.50 and 1.60 for predicting no change"}}, "known_limit": "Against 12 measured cases on GaN and SiC, ten of this method's conduction edges were within about 0.8 eV, as often high as low. MgO's was about 3 eV too low, and that of an oxide of Al and Ti 1.5 eV too high. So a change in the barrier for electrons between insulators was no better than predicting none. Where our DFT code holds a lanthanide's 4f shell in the core, it uses pslibrary's PAW files with an added f projector. That projector was set by agreement with VASP, so a repeat in VASP isn't wholly independent.", "caveats": ["The learned potential treated Sm as Y. DFT has Sm with its 4f shell in the core, so the edges leave out any 4f levels.", "By our own rule, a cell is partly crystallised if its cations' strongest Bragg peak is over half a perfect crystal's. Glassy ones have 0.15 to 0.4 of it, and some lie between.", "The hybrid's gaps of these glasses can miss those of real films by about 2 eV either way. Silica's is 9.9 eV against a measured 8.9 (Afanas'ev and Stesmans, 2000), and MgO's barriers on GaN are 2.3 eV for holes and 0.1 for electrons, against a measured 1.2 and 2.8 (Supardan and colleagues, 2019)."], "caution": "Some of these results are doubtful; see the notes after them.", "quench_ps": 13.8, "partly_crystallised": false, "strongest_bragg_peak_of_the_cations": 0.396, "barriers_ev": {"electrons": -0.233, "holes": 2.221}, "r2scan_gap_at_one_k_point_ev": 1.037, "largest_force_left_ev_angstrom": 0.305, "structure_from_learned_potential": {"lattice_angstrom": [[9.228, 5.328, 0.0], [-9.228, 5.328, 0.0], [0.0, 0.0, 45.442]], "sites_fractional": [["Si", 0.0031, 0.506, 0.6034], ["Si", 0.1718, 0.834, 0.6038], ["Si", 0.0016, 0.0028, 0.6037], ["Si", 0.1726, 0.3344, 0.6042], ["Si", 0.3386, 0.6687, 0.6035], ["Si", 0.3373, 0.1695, 0.6037], ["Si", 0.5019, 0.4998, 0.6033], ["Si", 0.67, 0.8376, 0.6018], ["Si", 0.5075, 0.0103, 0.6042], ["Si", 0.6703, 0.3402, 0.6033], ["Si", 0.832, 0.6693, 0.6048], ["Si", 0.8362, 0.1763, 0.6044], ["C", 0.1715, 0.6689, 0.5895], ["C", 0.3366, 0.0027, 0.59], ["C", 0.1691, 0.1677, 0.5898], ["C", 0.3362, 0.5013, 0.5895], ["C", 0.5025, 0.8384, 0.5899], ["C", 0.5014, 0.3349, 0.5891], ["C", 0.6674, 0.6682, 0.5894], ["C", 0.8369, 0.0068, 0.5898], ["C", 0.6713, 0.1735, 0.5892], ["C", 0.837, 0.506, 0.5895], ["C", 0.0022, 0.835, 0.5907], ["C", 0.0056, 0.3383, 0.5906], ["Si", 0.1674, 0.667, 0.5479], ["Si", 0.3339, 0.0005, 0.5481], ["Si", 0.167, 0.1668, 0.548], ["Si", 0.3336, 0.5, 0.5479], ["Si", 0.5, 0.8343, 0.548], ["Si", 0.5, 0.3333, 0.5477], ["Si", 0.6668, 0.6665, 0.5478], ["Si", 0.8341, 0.0016, 0.5479], ["Si", 0.6674, 0.1677, 0.5479], ["Si", 0.834, 0.5013, 0.548], ["Si", 0.0002, 0.8333, 0.5484], ["Si", 0.0009, 0.3341, 0.5483], ["C", 0.1667, 0.5, 0.5339], ["C", 0.3333, 0.8333, 0.5339], ["C", 0.1667, 1.0, 0.5339], ["C", 0.3333, 0.3333, 0.5339], ["C", 0.5, 0.6667, 0.5339], ["C", 0.5, 0.1667, 0.5339], ["C", 0.6667, 0.5, 0.5339], ["C", 0.8333, 0.8333, 0.5339], ["C", 0.6667, 1.0, 0.5339], ["C", 0.8333, 0.3333, 0.5339], ["C", 0.0, 0.6667, 0.5339], ["C", 0.0, 0.1667, 0.5339], ["Si", 0.1667, 0.5, 0.4922], ["Si", 0.3333, 0.8333, 0.4922], ["Si", 0.1667, 1.0, 0.4922], ["Si", 0.3333, 0.3333, 0.4922], ["Si", 0.5, 0.6667, 0.4922], ["Si", 0.5, 0.1667, 0.4922], ["Si", 0.6667, 0.5, 0.4922], ["Si", 0.8333, 0.8333, 0.4922], ["Si", 0.6667, 1.0, 0.4922], ["Si", 0.8333, 0.3333, 0.4922], ["Si", 0.0, 0.6667, 0.4922], ["Si", 0.0, 0.1667, 0.4922], ["C", 0.1667, 0.6667, 0.4784], ["C", 0.3333, 0.0, 0.4784], ["C", 0.1667, 0.1667, 0.4784], ["C", 0.3333, 0.5, 0.4784], ["C", 0.5, 0.8333, 0.4784], ["C", 0.5, 0.3333, 0.4784], ["C", 0.6667, 0.6667, 0.4784], ["C", 0.8333, 0.0, 0.4784], ["C", 0.6667, 0.1667, 0.4784], ["C", 0.8333, 0.5, 0.4784], ["C", 0.0, 0.8333, 0.4784], ["C", 0.0, 0.3333, 0.4784], ["Si", 0.1667, 0.6667, 0.4368], ["Si", 0.3333, 0.0, 0.4368], ["Si", 0.1667, 0.1667, 0.4368], ["Si", 0.3333, 0.5, 0.4368], ["Si", 0.5, 0.8333, 0.4368], ["Si", 0.5, 0.3333, 0.4368], ["Si", 0.6667, 0.6667, 0.4368], ["Si", 0.8333, 0.0, 0.4368], ["Si", 0.6667, 0.1667, 0.4368], ["Si", 0.8333, 0.5, 0.4368], ["Si", 0.0, 0.8333, 0.4368], ["Si", 0.0, 0.3333, 0.4368], ["C", 1.0, 0.5, 0.4231], ["C", 0.1667, 0.8333, 0.4231], ["C", 0.0, 0.0, 0.4231], ["C", 0.1667, 0.3333, 0.4231], ["C", 0.3333, 0.6667, 0.4231], ["C", 0.3333, 0.1667, 0.4231], ["C", 0.5, 0.5, 0.4231], ["C", 0.6667, 0.8333, 0.4231], ["C", 0.5, 1.0, 0.4231], ["C", 0.6667, 0.3333, 0.4231], ["C", 0.8333, 0.6667, 0.4231], ["C", 0.8333, 0.1667, 0.4231], ["Si", 1.0, 0.5, 0.3814], ["Si", 0.1667, 0.8333, 0.3814], ["Si", 0.0, 0.0, 0.3814], ["Si", 0.1667, 0.3333, 0.3814], ["Si", 0.3333, 0.6667, 0.3814], ["Si", 0.3333, 0.1667, 0.3814], ["Si", 0.5, 0.5, 0.3814], ["Si", 0.6667, 0.8333, 0.3814], ["Si", 0.5, 1.0, 0.3814], ["Si", 0.6667, 0.3333, 0.3814], ["Si", 0.8333, 0.6667, 0.3814], ["Si", 0.8333, 0.1667, 0.3814], ["C", 0.1667, 0.6667, 0.3675], ["C", 0.3333, 0.0, 0.3675], ["C", 0.1667, 0.1667, 0.3675], ["C", 0.3333, 0.5, 0.3675], ["C", 0.5, 0.8333, 0.3675], ["C", 0.5, 0.3333, 0.3675], ["C", 0.6667, 0.6667, 0.3675], ["C", 0.8333, 0.0, 0.3675], ["C", 0.6667, 0.1667, 0.3675], ["C", 0.8333, 0.5, 0.3675], ["C", 0.0, 0.8333, 0.3675], ["C", 0.0, 0.3333, 0.3675], ["H", 0.1667, 0.6667, 0.344], ["H", 0.3333, 0.0, 0.344], ["H", 0.1667, 0.1667, 0.344], ["H", 0.3333, 0.5, 0.344], ["H", 0.5, 0.8333, 0.344], ["H", 0.5, 0.3333, 0.344], ["H", 0.6667, 0.6667, 0.344], ["H", 0.8333, 0.0, 0.344], ["H", 0.6667, 0.1667, 0.344], ["H", 0.8333, 0.5, 0.344], ["H", 0.0, 0.8333, 0.344], ["H", 0.0, 0.3333, 0.344], ["Si", 0.999, 0.4986, 0.9984], ["Si", 0.1695, 0.8362, 0.9992], ["Si", 0.0013, 0.9993, 0.9996], ["Si", 0.1631, 0.3328, 0.9986], ["Si", 0.3321, 0.6644, 0.9984], ["Si", 0.3341, 0.1686, 0.9982], ["Si", 0.5003, 0.5026, 0.9994], ["Si", 0.6654, 0.8326, 0.0034], ["Si", 0.4999, 0.003, 0.9971], ["Si", 0.6703, 0.3409, 0.9999], ["Si", 0.8345, 0.6726, 0.0013], ["Si", 0.8289, 0.1623, 1.0], ["C", 0.1664, 0.6665, 0.0128], ["C", 0.3352, 0.0027, 0.0132], ["C", 0.1666, 0.1675, 0.0128], ["C", 0.3311, 0.4991, 0.0135], ["C", 0.4978, 0.8349, 0.0129], ["C", 0.4997, 0.3349, 0.0134], ["C", 0.6656, 0.6666, 0.0152], ["C", 0.8346, 0.9991, 0.0145], ["C", 0.6648, 0.1683, 0.0131], ["C", 0.8367, 0.5052, 0.014], ["C", 0.0033, 0.8361, 0.0144], ["C", 0.997, 0.3318, 0.0134], ["Si", 0.1664, 0.6663, 0.0546], ["Si", 0.3341, 0.0008, 0.0547], ["Si", 0.1669, 0.1669, 0.0547], ["Si", 0.3325, 0.4996, 0.0548], ["Si", 0.4993, 0.8337, 0.055], ["Si", 0.4995, 0.3332, 0.0548], ["Si", 0.6662, 0.6664, 0.0561], ["Si", 0.8337, 0.9998, 0.0558], ["Si", 0.6658, 0.1668, 0.0547], ["Si", 0.8343, 0.5008, 0.0552], ["Si", 0.0011, 0.8341, 0.0555], ["Si", 0.9996, 0.3334, 0.0549], ["C", 0.1667, 0.5, 0.0691], ["C", 0.3333, 0.8333, 0.0691], ["C", 0.1667, 1.0, 0.0691], ["C", 0.3333, 0.3333, 0.0691], ["C", 0.5, 0.6667, 0.0691], ["C", 0.5, 0.1667, 0.0691], ["C", 0.6667, 0.5, 0.0691], ["C", 0.8333, 0.8333, 0.0691], ["C", 0.6667, 1.0, 0.0691], ["C", 0.8333, 0.3333, 0.0691], ["C", 0.0, 0.6667, 0.0691], ["C", 0.0, 0.1667, 0.0691], ["Si", 0.1667, 0.5, 0.1108], ["Si", 0.3333, 0.8333, 0.1108], ["Si", 0.1667, 1.0, 0.1108], ["Si", 0.3333, 0.3333, 0.1108], ["Si", 0.5, 0.6667, 0.1108], ["Si", 0.5, 0.1667, 0.1108], ["Si", 0.6667, 0.5, 0.1108], ["Si", 0.8333, 0.8333, 0.1108], ["Si", 0.6667, 1.0, 0.1108], ["Si", 0.8333, 0.3333, 0.1108], ["Si", 0.0, 0.6667, 0.1108], ["Si", 0.0, 0.1667, 0.1108], ["C", 0.1667, 0.6667, 0.1247], ["C", 0.3333, 0.0, 0.1247], ["C", 0.1667, 0.1667, 0.1247], ["C", 0.3333, 0.5, 0.1247], ["C", 0.5, 0.8333, 0.1247], ["C", 0.5, 0.3333, 0.1247], ["C", 0.6667, 0.6667, 0.1247], ["C", 0.8333, 0.0, 0.1247], ["C", 0.6667, 0.1667, 0.1247], ["C", 0.8333, 0.5, 0.1247], ["C", 0.0, 0.8333, 0.1247], ["C", 0.0, 0.3333, 0.1247], ["Si", 0.1667, 0.6667, 0.1662], ["Si", 0.3333, 0.0, 0.1662], ["Si", 0.1667, 0.1667, 0.1662], ["Si", 0.3333, 0.5, 0.1662], ["Si", 0.5, 0.8333, 0.1662], ["Si", 0.5, 0.3333, 0.1662], ["Si", 0.6667, 0.6667, 0.1662], ["Si", 0.8333, 0.0, 0.1662], ["Si", 0.6667, 0.1667, 0.1662], ["Si", 0.8333, 0.5, 0.1662], ["Si", 0.0, 0.8333, 0.1662], ["Si", 0.0, 0.3333, 0.1662], ["C", 1.0, 0.5, 0.18], ["C", 0.1667, 0.8333, 0.18], ["C", 0.0, 0.0, 0.18], ["C", 0.1667, 0.3333, 0.18], ["C", 0.3333, 0.6667, 0.18], ["C", 0.3333, 0.1667, 0.18], ["C", 0.5, 0.5, 0.18], ["C", 0.6667, 0.8333, 0.18], ["C", 0.5, 1.0, 0.18], ["C", 0.6667, 0.3333, 0.18], ["C", 0.8333, 0.6667, 0.18], ["C", 0.8333, 0.1667, 0.18], ["Si", 1.0, 0.5, 0.2216], ["Si", 0.1667, 0.8333, 0.2216], ["Si", 0.0, 0.0, 0.2216], ["Si", 0.1667, 0.3333, 0.2216], ["Si", 0.3333, 0.6667, 0.2216], ["Si", 0.3333, 0.1667, 0.2216], ["Si", 0.5, 0.5, 0.2216], ["Si", 0.6667, 0.8333, 0.2216], ["Si", 0.5, 1.0, 0.2216], ["Si", 0.6667, 0.3333, 0.2216], ["Si", 0.8333, 0.6667, 0.2216], ["Si", 0.8333, 0.1667, 0.2216], ["C", 0.1667, 0.6667, 0.2355], ["C", 0.3333, 0.0, 0.2355], ["C", 0.1667, 0.1667, 0.2355], ["C", 0.3333, 0.5, 0.2355], ["C", 0.5, 0.8333, 0.2355], ["C", 0.5, 0.3333, 0.2355], ["C", 0.6667, 0.6667, 0.2355], ["C", 0.8333, 0.0, 0.2355], ["C", 0.6667, 0.1667, 0.2355], ["C", 0.8333, 0.5, 0.2355], ["C", 0.0, 0.8333, 0.2355], ["C", 0.0, 0.3333, 0.2355], ["H", 0.1667, 0.6667, 0.2591], ["H", 0.3333, 0.0, 0.2591], ["H", 0.1667, 0.1667, 0.2591], ["H", 0.3333, 0.5, 0.2591], ["H", 0.5, 0.8333, 0.2591], ["H", 0.5, 0.3333, 0.2591], ["H", 0.6667, 0.6667, 0.2591], ["H", 0.8333, 0.0, 0.2591], ["H", 0.6667, 0.1667, 0.2591], ["H", 0.8333, 0.5, 0.2591], ["H", 0.0, 0.8333, 0.2591], ["H", 0.0, 0.3333, 0.2591], ["Sm", 0.3573, 0.4526, 0.8063], ["O", 0.8205, 0.6689, 0.6412], ["O", 0.3778, 0.4527, 0.8551], ["Sm", 0.5355, 0.2294, 0.8034], ["O", 0.9654, 0.0559, 0.8164], ["O", 0.9981, 0.0045, 0.6403], ["Sm", 0.0894, 0.2153, 0.7335], ["Sm", 0.6182, 0.2336, 0.6772], ["O", 0.0539, 0.7888, 0.819], ["Sm", 0.1548, 0.4846, 0.6683], ["O", 0.3599, 0.0363, 0.9094], ["O", 0.0353, 0.5676, 0.858], ["O", 0.5068, 0.5175, 0.9644], ["O", 0.8814, 0.0502, 0.9114], ["O", 0.5943, 0.6296, 0.8166], ["O", 0.8415, 0.7878, 0.7781], ["O", 0.4947, 0.32, 0.7029], ["O", 0.3764, 0.0317, 0.7794], ["O", 0.2147, 0.674, 0.6948], ["O", 0.3033, 0.4285, 0.7562], ["Sm", 0.9478, 0.2768, 0.9308], ["O", 0.4533, 0.8087, 0.7482], ["O", 0.6721, 0.3519, 0.6385], ["O", 0.3345, 0.6642, 0.9626], ["O", 0.2091, 0.1743, 0.6979], ["Sm", 0.1312, 0.0059, 0.7996], ["Sm", 0.3941, 0.8498, 0.6709], ["Sm", 0.9148, 0.2325, 0.807], ["O", 0.8657, 0.2037, 0.8548], ["Sm", 0.1558, 0.9928, 0.9287], ["O", 0.8874, 0.0175, 0.714], ["Sm", 0.3255, 0.8173, 0.9298], ["O", 0.494, 0.9991, 0.9612], ["O", 0.6087, 0.8961, 0.6902], ["Sc", 0.9333, 0.6174, 0.6689], ["O", 0.1085, 0.0275, 0.8763], ["Sc", 0.9247, 0.0563, 0.8689], ["O", 0.8047, 0.3812, 0.8069], ["Sc", 0.4373, 0.8802, 0.7867], ["O", 0.9909, 0.4889, 0.9624], ["O", 0.1304, 0.0363, 0.7522], ["Sm", 0.2506, 0.5998, 0.7359], ["O", 0.3444, 0.6653, 0.6399], ["Sm", 0.8779, 0.5735, 0.9335], ["O", 0.5184, 0.0281, 0.64], ["Sm", 0.6153, 0.6188, 0.8692], ["Sm", 0.8799, 0.3809, 0.7354], ["O", 0.8309, 0.6917, 0.966], ["O", 0.8181, 0.1358, 0.9651], ["O", 0.9003, 0.2028, 0.7583], ["O", 0.7867, 0.7041, 0.907], ["Sm", 0.6802, 0.999, 0.7358], ["Sm", 0.7876, 0.8605, 0.9396], ["Sm", 0.3575, 0.1137, 0.7312], ["Sm", 0.7398, 0.8678, 0.8103], ["O", 0.7684, 0.854, 0.8573], ["O", 0.1393, 0.3629, 0.9022], ["Sc", 0.3524, 0.3314, 0.6689], ["Sm", 0.7661, 0.5821, 0.802], ["O", 0.1758, 0.8437, 0.9635], ["O", 0.3337, 0.1672, 0.9621], ["O", 0.0572, 0.5689, 0.7608], ["O", 0.5762, 0.4153, 0.7751], ["O", 0.8372, 0.1878, 0.6407], ["O", 0.3202, 0.222, 0.8153], ["O", 0.9959, 0.9883, 0.9636], ["Sm", 0.9913, 0.7609, 0.8674], ["O", 0.0079, 0.5175, 0.6397], ["O", 0.1554, 0.3344, 0.9628], ["O", 0.0667, 0.3863, 0.7123], ["O", 0.825, 0.4455, 0.6944], ["O", 0.6519, 0.002, 0.7929], ["O", 0.009, 0.7962, 0.6946], ["Sm", 0.8273, 0.0192, 0.6659], ["O", 0.1785, 0.829, 0.6401], ["Sm", 0.5289, 0.2299, 0.9311], ["O", 0.5521, 0.2453, 0.8505], ["Sm", 0.0969, 0.6047, 0.809], ["O", 0.4594, 0.3673, 0.906], ["O", 0.6773, 0.8408, 0.6378], ["Sm", 0.212, 0.5154, 0.8681], ["O", 0.0848, 0.7595, 0.9106], ["O", 0.1326, 0.4127, 0.8175], ["O", 0.4977, 0.4927, 0.6396], ["Sm", 0.1604, 0.9847, 0.6684], ["Sm", 0.9098, 0.8365, 0.7313], ["O", 0.3635, 0.014, 0.6931], ["Sm", 0.5937, 0.6727, 0.6711], ["O", 0.3295, 0.706, 0.8108], ["Sm", 0.3407, 0.4757, 0.9323], ["O", 0.7929, 0.3581, 0.9097], ["O", 0.3354, 0.1728, 0.6402], ["O", 0.6525, 0.1771, 0.7255], ["O", 0.1878, 0.3343, 0.6407], ["O", 0.776, 0.572, 0.8512], ["Sm", 0.5156, 0.4867, 0.7332], ["O", 0.384, 0.5137, 0.6938], ["Sm", 0.7932, 0.3658, 0.8611], ["Sm", 0.3482, 0.2298, 0.8671], ["O", 0.6924, 0.6777, 0.7144], ["O", 0.6822, 0.3619, 0.9647], ["O", 0.373, 0.6641, 0.9016]]}, "structure_after_r2scan": {"lattice_angstrom": [[9.228, 5.328, 0.0], [-9.228, 5.328, 0.0], [0.0, 0.0, 45.442]], "sites_fractional": [["Si", 0.9981, 0.507, 0.6024], ["Si", 0.1731, 0.8333, 0.6022], ["Si", 0.9992, 0.9994, 0.6022], ["Si", 0.1695, 0.3327, 0.6027], ["Si", 0.3325, 0.6615, 0.6026], ["Si", 0.3352, 0.1659, 0.6037], ["Si", 0.4962, 0.495, 0.6024], ["Si", 0.6672, 0.8372, 0.6014], ["Si", 0.5043, 0.0059, 0.6032], ["Si", 0.6688, 0.3403, 0.6033], ["Si", 0.8278, 0.6692, 0.6033], ["Si", 0.8363, 0.1757, 0.6041], ["C", 0.1682, 0.6661, 0.5886], ["C", 0.3363, 0.0024, 0.5889], ["C", 0.1677, 0.1657, 0.5894], ["C", 0.3333, 0.4979, 0.5883], ["C", 0.4983, 0.8345, 0.5895], ["C", 0.4998, 0.332, 0.5891], ["C", 0.6625, 0.6669, 0.5889], ["C", 0.8349, 0.0056, 0.5892], ["C", 0.6699, 0.1725, 0.5896], ["C", 0.8325, 0.5048, 0.5887], ["C", 0.0012, 0.8326, 0.5899], ["C", 0.0032, 0.339, 0.5902], ["Si", 0.1669, 0.6663, 0.5475], ["Si", 0.334, 0.0008, 0.5477], ["Si", 0.1672, 0.1664, 0.5478], ["Si", 0.3333, 0.4995, 0.5473], ["Si", 0.4992, 0.8334, 0.5478], ["Si", 0.4998, 0.3326, 0.5477], ["Si", 0.6655, 0.6662, 0.5476], ["Si", 0.8336, 0.0015, 0.5477], ["Si", 0.6673, 0.1678, 0.548], ["Si", 0.833, 0.5008, 0.5476], ["Si", 0.0001, 0.8327, 0.548], ["Si", 0.0005, 0.3343, 0.5481], ["C", 0.1667, 0.5, 0.5339], ["C", 0.3333, 0.8333, 0.5339], ["C", 0.1667, 1.0, 0.5339], ["C", 0.3333, 0.3333, 0.5339], ["C", 0.5, 0.6667, 0.5339], ["C", 0.5, 0.1667, 0.5339], ["C", 0.6667, 0.5, 0.5339], ["C", 0.8333, 0.8333, 0.5339], ["C", 0.6667, 1.0, 0.5339], ["C", 0.8333, 0.3333, 0.5339], ["C", 0.0, 0.6667, 0.5339], ["C", 0.0, 0.1667, 0.5339], ["Si", 0.1667, 0.5, 0.4922], ["Si", 0.3333, 0.8333, 0.4922], ["Si", 0.1667, 1.0, 0.4922], ["Si", 0.3333, 0.3333, 0.4922], ["Si", 0.5, 0.6667, 0.4922], ["Si", 0.5, 0.1667, 0.4922], ["Si", 0.6667, 0.5, 0.4922], ["Si", 0.8333, 0.8333, 0.4922], ["Si", 0.6667, 1.0, 0.4922], ["Si", 0.8333, 0.3333, 0.4922], ["Si", 0.0, 0.6667, 0.4922], ["Si", 0.0, 0.1667, 0.4922], ["C", 0.1667, 0.6667, 0.4784], ["C", 0.3333, 0.0, 0.4784], ["C", 0.1667, 0.1667, 0.4784], ["C", 0.3333, 0.5, 0.4784], ["C", 0.5, 0.8333, 0.4784], ["C", 0.5, 0.3333, 0.4784], ["C", 0.6667, 0.6667, 0.4784], ["C", 0.8333, 0.0, 0.4784], ["C", 0.6667, 0.1667, 0.4784], ["C", 0.8333, 0.5, 0.4784], ["C", 0.0, 0.8333, 0.4784], ["C", 0.0, 0.3333, 0.4784], ["Si", 0.1667, 0.6667, 0.4368], ["Si", 0.3333, 0.0, 0.4368], ["Si", 0.1667, 0.1667, 0.4368], ["Si", 0.3333, 0.5, 0.4368], ["Si", 0.5, 0.8333, 0.4368], ["Si", 0.5, 0.3333, 0.4368], ["Si", 0.6667, 0.6667, 0.4368], ["Si", 0.8333, 0.0, 0.4368], ["Si", 0.6667, 0.1667, 0.4368], ["Si", 0.8333, 0.5, 0.4368], ["Si", 0.0, 0.8333, 0.4368], ["Si", 0.0, 0.3333, 0.4368], ["C", 1.0, 0.5, 0.4231], ["C", 0.1667, 0.8333, 0.4231], ["C", 0.0, 0.0, 0.4231], ["C", 0.1667, 0.3333, 0.4231], ["C", 0.3333, 0.6667, 0.4231], ["C", 0.3333, 0.1667, 0.4231], ["C", 0.5, 0.5, 0.4231], ["C", 0.6667, 0.8333, 0.4231], ["C", 0.5, 1.0, 0.4231], ["C", 0.6667, 0.3333, 0.4231], ["C", 0.8333, 0.6667, 0.4231], ["C", 0.8333, 0.1667, 0.4231], ["Si", 1.0, 0.5, 0.3814], ["Si", 0.1667, 0.8333, 0.3814], ["Si", 0.0, 0.0, 0.3814], ["Si", 0.1667, 0.3333, 0.3814], ["Si", 0.3333, 0.6667, 0.3814], ["Si", 0.3333, 0.1667, 0.3814], ["Si", 0.5, 0.5, 0.3814], ["Si", 0.6667, 0.8333, 0.3814], ["Si", 0.5, 1.0, 0.3814], ["Si", 0.6667, 0.3333, 0.3814], ["Si", 0.8333, 0.6667, 0.3814], ["Si", 0.8333, 0.1667, 0.3814], ["C", 0.1667, 0.6667, 0.3675], ["C", 0.3333, 0.0, 0.3675], ["C", 0.1667, 0.1667, 0.3675], ["C", 0.3333, 0.5, 0.3675], ["C", 0.5, 0.8333, 0.3675], ["C", 0.5, 0.3333, 0.3675], ["C", 0.6667, 0.6667, 0.3675], ["C", 0.8333, 0.0, 0.3675], ["C", 0.6667, 0.1667, 0.3675], ["C", 0.8333, 0.5, 0.3675], ["C", 0.0, 0.8333, 0.3675], ["C", 0.0, 0.3333, 0.3675], ["H", 0.1667, 0.6667, 0.344], ["H", 0.3333, 0.0, 0.344], ["H", 0.1667, 0.1667, 0.344], ["H", 0.3333, 0.5, 0.344], ["H", 0.5, 0.8333, 0.344], ["H", 0.5, 0.3333, 0.344], ["H", 0.6667, 0.6667, 0.344], ["H", 0.8333, 0.0, 0.344], ["H", 0.6667, 0.1667, 0.344], ["H", 0.8333, 0.5, 0.344], ["H", 0.0, 0.8333, 0.344], ["H", 0.0, 0.3333, 0.344], ["Si", 0.0015, 0.4984, 0.9992], ["Si", 0.1672, 0.8348, 0.9999], ["Si", 0.9966, 0.9963, 1.0], ["Si", 0.1587, 0.328, 0.999], ["Si", 0.3313, 0.6615, 0.9988], ["Si", 0.3316, 0.1685, 0.9978], ["Si", 0.5031, 0.506, 0.9994], ["Si", 0.666, 0.8356, 0.0101], ["Si", 0.4959, 0.9987, 0.9983], ["Si", 0.6667, 0.3372, 0.0006], ["Si", 0.8389, 0.6694, 0.0016], ["Si", 0.8239, 0.1615, 0.0009], ["C", 0.1677, 0.6669, 0.0132], ["C", 0.3331, 0.0023, 0.0131], ["C", 0.1639, 0.1644, 0.0129], ["C", 0.3308, 0.4963, 0.0129], ["C", 0.4968, 0.8324, 0.0136], ["C", 0.4985, 0.3361, 0.013], ["C", 0.6694, 0.669, 0.0148], ["C", 0.8338, 0.0007, 0.0156], ["C", 0.6606, 0.1659, 0.0138], ["C", 0.8353, 0.5013, 0.0142], ["C", 0.0019, 0.8347, 0.0147], ["C", 0.995, 0.3296, 0.0137], ["Si", 0.1665, 0.6662, 0.0548], ["Si", 0.3336, 0.0014, 0.0547], ["Si", 0.1667, 0.166, 0.0547], ["Si", 0.3318, 0.4982, 0.0547], ["Si", 0.4983, 0.8333, 0.0562], ["Si", 0.4985, 0.333, 0.0548], ["Si", 0.6671, 0.6663, 0.0568], ["Si", 0.8346, 0.0009, 0.0569], ["Si", 0.6649, 0.1669, 0.0551], ["Si", 0.8346, 0.5002, 0.0554], ["Si", 0.0013, 0.8338, 0.0556], ["Si", 0.999, 0.333, 0.055], ["C", 0.1667, 0.5, 0.0691], ["C", 0.3333, 0.8333, 0.0691], ["C", 0.1667, 1.0, 0.0691], ["C", 0.3333, 0.3333, 0.0691], ["C", 0.5, 0.6667, 0.0691], ["C", 0.5, 0.1667, 0.0691], ["C", 0.6667, 0.5, 0.0691], ["C", 0.8333, 0.8333, 0.0691], ["C", 0.6667, 1.0, 0.0691], ["C", 0.8333, 0.3333, 0.0691], ["C", 0.0, 0.6667, 0.0691], ["C", 0.0, 0.1667, 0.0691], ["Si", 0.1667, 0.5, 0.1108], ["Si", 0.3333, 0.8333, 0.1108], ["Si", 0.1667, 1.0, 0.1108], ["Si", 0.3333, 0.3333, 0.1108], ["Si", 0.5, 0.6667, 0.1108], ["Si", 0.5, 0.1667, 0.1108], ["Si", 0.6667, 0.5, 0.1108], ["Si", 0.8333, 0.8333, 0.1108], ["Si", 0.6667, 1.0, 0.1108], ["Si", 0.8333, 0.3333, 0.1108], ["Si", 0.0, 0.6667, 0.1108], ["Si", 0.0, 0.1667, 0.1108], ["C", 0.1667, 0.6667, 0.1247], ["C", 0.3333, 0.0, 0.1247], ["C", 0.1667, 0.1667, 0.1247], ["C", 0.3333, 0.5, 0.1247], ["C", 0.5, 0.8333, 0.1247], ["C", 0.5, 0.3333, 0.1247], ["C", 0.6667, 0.6667, 0.1247], ["C", 0.8333, 0.0, 0.1247], ["C", 0.6667, 0.1667, 0.1247], ["C", 0.8333, 0.5, 0.1247], ["C", 0.0, 0.8333, 0.1247], ["C", 0.0, 0.3333, 0.1247], ["Si", 0.1667, 0.6667, 0.1662], ["Si", 0.3333, 0.0, 0.1662], ["Si", 0.1667, 0.1667, 0.1662], ["Si", 0.3333, 0.5, 0.1662], ["Si", 0.5, 0.8333, 0.1662], ["Si", 0.5, 0.3333, 0.1662], ["Si", 0.6667, 0.6667, 0.1662], ["Si", 0.8333, 0.0, 0.1662], ["Si", 0.6667, 0.1667, 0.1662], ["Si", 0.8333, 0.5, 0.1662], ["Si", 0.0, 0.8333, 0.1662], ["Si", 0.0, 0.3333, 0.1662], ["C", 1.0, 0.5, 0.18], ["C", 0.1667, 0.8333, 0.18], ["C", 0.0, 0.0, 0.18], ["C", 0.1667, 0.3333, 0.18], ["C", 0.3333, 0.6667, 0.18], ["C", 0.3333, 0.1667, 0.18], ["C", 0.5, 0.5, 0.18], ["C", 0.6667, 0.8333, 0.18], ["C", 0.5, 1.0, 0.18], ["C", 0.6667, 0.3333, 0.18], ["C", 0.8333, 0.6667, 0.18], ["C", 0.8333, 0.1667, 0.18], ["Si", 1.0, 0.5, 0.2216], ["Si", 0.1667, 0.8333, 0.2216], ["Si", 0.0, 0.0, 0.2216], ["Si", 0.1667, 0.3333, 0.2216], ["Si", 0.3333, 0.6667, 0.2216], ["Si", 0.3333, 0.1667, 0.2216], ["Si", 0.5, 0.5, 0.2216], ["Si", 0.6667, 0.8333, 0.2216], ["Si", 0.5, 1.0, 0.2216], ["Si", 0.6667, 0.3333, 0.2216], ["Si", 0.8333, 0.6667, 0.2216], ["Si", 0.8333, 0.1667, 0.2216], ["C", 0.1667, 0.6667, 0.2355], ["C", 0.3333, 0.0, 0.2355], ["C", 0.1667, 0.1667, 0.2355], ["C", 0.3333, 0.5, 0.2355], ["C", 0.5, 0.8333, 0.2355], ["C", 0.5, 0.3333, 0.2355], ["C", 0.6667, 0.6667, 0.2355], ["C", 0.8333, 0.0, 0.2355], ["C", 0.6667, 0.1667, 0.2355], ["C", 0.8333, 0.5, 0.2355], ["C", 0.0, 0.8333, 0.2355], ["C", 0.0, 0.3333, 0.2355], ["H", 0.1667, 0.6667, 0.2591], ["H", 0.3333, 0.0, 0.2591], ["H", 0.1667, 0.1667, 0.2591], ["H", 0.3333, 0.5, 0.2591], ["H", 0.5, 0.8333, 0.2591], ["H", 0.5, 0.3333, 0.2591], ["H", 0.6667, 0.6667, 0.2591], ["H", 0.8333, 0.0, 0.2591], ["H", 0.6667, 0.1667, 0.2591], ["H", 0.8333, 0.5, 0.2591], ["H", 0.0, 0.8333, 0.2591], ["H", 0.0, 0.3333, 0.2591], ["Sm", 0.3438, 0.3662, 0.8042], ["O", 0.8042, 0.6672, 0.6391], ["O", 0.3486, 0.3632, 0.8534], ["Sm", 0.5328, 0.1444, 0.8035], ["O", 0.9407, 0.9858, 0.8147], ["O", 0.9911, 0.9913, 0.6382], ["Sm", 0.0722, 0.1659, 0.7335], ["Sm", 0.5822, 0.1978, 0.6742], ["O", 0.9941, 0.7075, 0.8175], ["Sm", 0.1025, 0.4453, 0.6683], ["O", 0.3306, 0.0005, 0.9092], ["O", 0.0152, 0.5064, 0.8613], ["O", 0.5298, 0.5423, 0.9643], ["O", 0.8678, 0.971, 0.9114], ["O", 0.5644, 0.5583, 0.8171], ["O", 0.7816, 0.7055, 0.7729], ["O", 0.4596, 0.2847, 0.7029], ["O", 0.3428, 0.941, 0.7802], ["O", 0.2102, 0.6411, 0.6966], ["O", 0.2785, 0.3625, 0.7548], ["Sm", 0.9393, 0.2027, 0.9296], ["O", 0.4644, 0.725, 0.7555], ["O", 0.6777, 0.3607, 0.6392], ["O", 0.3421, 0.6632, 0.9634], ["O", 0.145, 0.1568, 0.6884], ["Sm", 0.1156, 0.9357, 0.7988], ["Sm", 0.3742, 0.8233, 0.6697], ["Sm", 0.9006, 0.172, 0.8073], ["O", 0.8886, 0.1652, 0.8589], ["Sm", 0.1104, 0.9598, 0.9277], ["O", 0.8659, 0.9539, 0.715], ["Sm", 0.2858, 0.7801, 0.9307], ["O", 0.4811, 0.982, 0.9624], ["O", 0.5964, 0.8817, 0.6907], ["Sc", 0.8533, 0.5527, 0.6667], ["O", 0.0841, 0.9594, 0.8728], ["Sc", 0.911, 0.99, 0.8679], ["O", 0.7915, 0.3182, 0.8075], ["Sc", 0.4182, 0.8095, 0.79], ["O", 0.0043, 0.4949, 0.9636], ["O", 0.1222, 0.9836, 0.7502], ["Sm", 0.2325, 0.5477, 0.7365], ["O", 0.3282, 0.6426, 0.6386], ["Sm", 0.8542, 0.5186, 0.9342], ["O", 0.5155, 0.0189, 0.639], ["Sm", 0.5695, 0.5462, 0.8709], ["Sm", 0.8469, 0.3321, 0.7385], ["O", 0.8388, 0.6773, 0.9659], ["O", 0.7955, 0.1231, 0.9666], ["O", 0.8719, 0.1454, 0.7578], ["O", 0.7568, 0.6445, 0.9078], ["Sm", 0.6614, 0.9434, 0.7375], ["Sm", 0.7273, 0.7719, 0.9407], ["Sm", 0.3757, 0.0882, 0.7365], ["Sm", 0.7057, 0.7994, 0.8092], ["O", 0.7587, 0.7874, 0.8561], ["O", 0.1441, 0.2619, 0.9028], ["Sc", 0.3258, 0.3134, 0.6682], ["Sm", 0.7442, 0.5157, 0.8026], ["O", 0.1667, 0.8401, 0.964], ["O", 0.3323, 0.1754, 0.9613], ["O", 0.0338, 0.5284, 0.7622], ["O", 0.5467, 0.3353, 0.7737], ["O", 0.8454, 0.1928, 0.6405], ["O", 0.3096, 0.1399, 0.8154], ["O", 0.9719, 0.9804, 0.9644], ["Sm", 0.9501, 0.6989, 0.8681], ["O", 0.9891, 0.5216, 0.6387], ["O", 0.144, 0.3171, 0.9632], ["O", 0.0368, 0.3433, 0.714], ["O", 0.7999, 0.3815, 0.6938], ["O", 0.6242, 0.9628, 0.7989], ["O", 0.9894, 0.7328, 0.6897], ["Sm", 0.8367, 0.0182, 0.6668], ["O", 0.1958, 0.8335, 0.6377], ["Sm", 0.5323, 0.1781, 0.9322], ["O", 0.5369, 0.1534, 0.8514], ["Sm", 0.078, 0.5473, 0.8115], ["O", 0.4786, 0.3278, 0.9038], ["O", 0.6732, 0.8462, 0.6373], ["Sm", 0.185, 0.424, 0.868], ["O", 0.0608, 0.7196, 0.9121], ["O", 0.1235, 0.3536, 0.8158], ["O", 0.4809, 0.4751, 0.6384], ["Sm", 0.1364, 0.9514, 0.669], ["Sm", 0.9044, 0.777, 0.7296], ["O", 0.3446, 0.9924, 0.6938], ["Sm", 0.5809, 0.6591, 0.6689], ["O", 0.3125, 0.6608, 0.8182], ["Sm", 0.3434, 0.4011, 0.933], ["O", 0.7794, 0.2888, 0.9127], ["O", 0.3369, 0.1633, 0.6405], ["O", 0.6065, 0.1212, 0.7332], ["O", 0.1789, 0.3287, 0.6388], ["O", 0.7406, 0.494, 0.8528], ["Sm", 0.5115, 0.4662, 0.7335], ["O", 0.3739, 0.4932, 0.6957], ["Sm", 0.7754, 0.3015, 0.8635], ["Sm", 0.3345, 0.1514, 0.8682], ["O", 0.6958, 0.6206, 0.7055], ["O", 0.6713, 0.3495, 0.965], ["O", 0.3808, 0.5766, 0.8982]]}, "definitions": "The barrier for holes is the channel's valence edge less the insulator's, and that for electrons is the insulator's conduction edge less the channel's. By our own rule, the glass's valence edge passes over one filled level for every 20 anions, which in oxides usually puts it 0.2 to 0.7 eV under the highest, and with nitrogen can put it further. Its conduction edge passes over up to as many empty levels that are spread over fewer than ten atoms.", "notes_on_the_results": {"caveats": ["Half or more of this design's stacks partly crystallised, so its mean barriers aren't those of a wholly amorphous insulator."]}, "run_times": ["r²SCAN and HSE06 on the channel's crystal in our DFT code (8 atoms): 8 s on 16 vCPUs (Intel Xeon).", "melt, quench and vibrations of the glass with PET-MAD, 6 runs (95 atoms): 915 to 1,081 s each on 4 vCPUs (AMD EPYC, Intel Xeon).", "r²SCAN relaxation of the glass in our DFT code, 6 runs (95 atoms): 139 to 504 s each on 16 vCPUs (Intel Xeon).", "levels of the glass in our DFT code, once with HSE06 and twice with dielectric-dependent PBE0, 6 runs (95 atoms): 301 to 598 s each on 16 vCPUs (AMD EPYC, Intel Xeon).", "melt and quench of the insulator on the channel with PET-MAD, 10 runs (270 atoms): 989 to 1,342 s each on 16 vCPUs (AMD EPYC).", "r²SCAN relaxation of the stack in our DFT code, 10 runs (366 atoms): 216 to 418 s each on 16 vCPUs (AMD EPYC, Intel Xeon)."]}